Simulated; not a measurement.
{"formula": "Pd2AgGa8", "space_group": "C2/m", "property": "electric field gradients and quadrupole couplings", "method": {"name": "r²SCAN", "program": "our DFT code", "known_error": "In our tests on 74 crystals, 83 quadrupole couplings of various elements lay typically 10% from the measured ones, and within 25% four times in five, though small ones can be far off."}, "notes": ["The gradients are for atoms at rest. Vzz is the tensor's principal value of largest size. A coupling is the size of eQVzz/h, for the isotope's tabulated quadrupole moment Q (Stone, IAEA, INDC(NDS)-0833, 2021). A site's number counts its element's sites in the structure's order.", "The gradient at Pd is what is left of large parts that cancel. In our repeats of gradients over 0.3 × 10²¹ V/m² that passed our other checks, our DFT code's and VASP's sizes differed by over a quarter at 3 of 36 sites of Pd and 12 of 55 of Pt."], "caution": "Some of these results are doubtful; see the notes after them.", "structure": {"cell": {"a": 11.652, "b": 7.092, "c": 4.953, "beta": 106.6}, "sites": [["Pd", "4i", 0.2322, 0, 0.9478], ["Ag", "2a", 0, 0, 0], ["Ga", "4i", 0.1931, 0, 0.4226], ["Ga", "4i", 0.4151, 0, 0.7635], ["Ga", "8j", 0.1013, 0.2825, 0.7209]], "relaxed_in": "r²SCAN", "starting_structure": "a calculated one from the Alexandria database"}, "values": {"sites": {"Pd": {"Vzz_1e21_V_per_m2": -4.0, "asymmetry": 0.95, "isotope": "105Pd", "quadrupole_coupling_size_MHz": 63.8, "highest_NQR_line_MHz": 17.0}, "Ag": {"Vzz_1e21_V_per_m2": -10.8, "asymmetry": 0.25}, "Ga1": {"Vzz_1e21_V_per_m2": -14.4, "asymmetry": 0.6, "Vzz_axis": "towards a neighbouring Pd", "isotope": "69Ga", "quadrupole_coupling_size_MHz": 59.5, "highest_NQR_line_MHz": 31.5}, "Ga2": {"Vzz_1e21_V_per_m2": -6.56, "asymmetry": 0.93, "Vzz_axis": "at 25° to its shortest bond (to Pd)", "isotope": "69Ga", "quadrupole_coupling_size_MHz": 27.1, "highest_NQR_line_MHz": 15.4}, "Ga3": {"Vzz_1e21_V_per_m2": -3.41, "asymmetry": 0.68, "Vzz_axis": "at 22° to its shortest bond (to Pd)", "isotope": "69Ga", "quadrupole_coupling_size_MHz": 14.1, "highest_NQR_line_MHz": 7.59}}}, "ground_state": {"method": "r²SCAN", "program": "our DFT code", "energy_above_hull_meV_per_atom": 103, "magnetic_order": "none"}, "notes_on_the_results": {"notes": ["By Löwdin's projections, Ga1's p orbital along the axis of Vzz holds 0.87 electrons, and the two across it 0.55 each on average; Ga2's p orbital along the axis of Vzz holds 0.74 electrons, and the two across it 0.62 each on average; Ga3's p orbital along the axis of Vzz holds 0.68 electrons, and the two across it 0.64 each on average. These counts move charge from anions to cations, so they compare only between sites with like neighbours, and to about 0.03 electron. In our tests such counts followed large changes of a gradient, but not always those of about 10%.", "At Pd and Ag, a coarser mesh of k-points may change the gradient by up to a quarter, or by 0.04 × 10²¹ V/m² where it is small.", "Where the asymmetry is near 1, Vzz's sign and axis say little."]}, "run_times": {"this_property": ["Our DFT code, r²SCAN single point with electric field gradients, 2 runs (11 atoms): 14 s (480 k-points) and 21 s (975 k-points) on 16 vCPUs (Intel Xeon).", "Our DFT code, r²SCAN single point (11 atoms, 480 k-points): 26 s on 16 vCPUs (Intel Xeon).", "Together these used 16 vCPU-minutes."]}}